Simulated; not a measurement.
{"formula": "MgO", "space_group": "Fm-3m", "property": "the electronic and static permittivities, Born charges and optical vibrations at Γ", "method": {"name": "the dielectric response, starting from the crystal as relaxed in PBE0", "program": "our DFT code", "run_in": "PBE0", "as_run": ["Our DFT code calculated the response to a field and the vibrations at Γ by perturbation theory in PBE0, for the relaxed crystal."], "by_quantity": ["birefringence: PBE0, of the electrons alone, at long wavelengths; in size", "refractive index: PBE0, of the electrons alone, at long wavelengths"], "in_general": "Perturbation theory gives the electronic permittivity and, except in most magnets, the Born charges. Where it can't take the ground state's functional, another stands in. Harmonic vibrations give the ions' part. Against measurements, r²SCAN's electronic permittivity was typically 5% off (HSE06's 2%), at worst 31% high or 66% low, and the top frequency 3%. Across 120 crystals, r²SCAN's static permittivity was typically 4% off below 20, and 21% above. Our DFT code gives the electrons' response and force constants. A repeat uses VASP. Our own scripts take slopes where runs give only forces or Berry phases, impose symmetry and sum rules, find the modes, and apply Gonze and Lee's formulas."}, "notes": ["Our DFT code calculated the response to a field and the vibrations at Γ by perturbation theory in PBE0, for the relaxed crystal."], "structure": {"cell": {"a": 4.202}, "sites": [["Mg", "4a", 0, 0, 0], ["O", "4b", 0.5, 0.5, 0.5]], "relaxed_in": "PBE0", "starting_structure": "a measured one from the Crystallography Open Database"}, "values": {"electronic_permittivity": 2.95, "static_permittivity": 10.0, "refractive_index": 1.718, "birefringence": 0, "lowest_optical_vibration_at_Γ_in_cm⁻¹": 393, "highest_vibration_at_Γ_without_the_longitudinal_shift_in_cm⁻¹": 393, "highest_vibration_at_Γ_with_the_longitudinal_shift_in_cm⁻¹": 723}, "notes_on_the_results": {"notes": ["Electronic permittivity ε∞, with the ions held: 2.95. Well below the gap and above the vibrations, the mean gives a refractive index of 1.718.", "Born charges in e, as means over directions: Mg +1.99, O −1.99.", "Static permittivity, with the ions free and the cell held: 10.0. The ions' part comes from the vibration at 393 cm⁻¹, whose kinetic energy is 60% O and 40% Mg.", "Optical vibrations at Γ, without the longitudinal shift, in cm⁻¹: 393* (×3). Those marked * are infrared-active. With the field that a long polar wave brings, the highest frequency in any direction is 723 cm⁻¹."]}, "run_times": {"this_calculation": ["Our DFT code, PBE0 DFPT Γ-point phonons with their ground state (2 atoms, 8×8×8 k-mesh): 8 s on 16 vCPUs (Intel Xeon).", "Our DFT code, PBE0 single point (2 atoms, 5×5×5 k-mesh): 18 s on 16 vCPUs (Intel Xeon).", "Our DFT code, PBE0 DFPT permittivity and Born charges with their ground state (2 atoms, 5×5×5 k-mesh): 3 s on 16 vCPUs (Intel Xeon).", "Together these used 7.7 vCPU-minutes."]}}